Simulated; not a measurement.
{"formula": "CaIrZn4", "space_group": "Pmma", "property": "optical response and colour of a metal", "method": {"name": "r²SCAN", "program": "dft", "known_error": "In our tests on 21 metals, its reflectance near 633 nm missed the measured one by 4 percentage points in the median, but by 19 to 28 in copper, TiN and AuAl₂, and in an earlier test by 38 in VN."}, "notes": ["The spectrum is that of independent particles, without local fields or spin–orbit coupling. The free electrons' damping isn't calculated, but taken as 0.1 eV. The transitions between bands are smeared by 0.1 eV, and their lifetimes, which would smooth peaks and dips, are left out.", "A reflectance is a flat surface's at normal incidence, and the colour is that of its mirror reflection in daylight. They and ε are means over polarisations. The film is free-standing and has that mean ε, and the sunlight is AM1.5G. The sphere is far smaller than the wavelength, and a value for a range is a mean over photon energy. The dip is the lowest clear local minimum from 390 to 750 nm, and its place is only rough.", "The lowest plasmon is taken as the first energy at which ε₁ rises through zero with an ε₂ under 2, or under 5 if that zero is sharp. The strongest peak of energy loss can lie far higher. Over 8 eV ε₁ often grazes zero, so the plasmon can be many eV wide, and another zero could have counted. Its energy hasn't been tested against measurement."], "structure": {"cell": {"a": 7.757, "b": 4.043, "c": 6.934}, "sites": [["Ca", "2e", 0.25, 0, 0.378], ["Ir", "2e", 0.25, 0, 0.7909], ["Zn", "2a", 0, 0, 0], ["Zn", "2f", 0.25, 0.5, 0.0304], ["Zn", "4j", 0.0667, 0.5, 0.6822]], "relaxed_in": "r²SCAN", "starting_structure": "a calculated one from the Alexandria database"}, "values": {"unscreened_plasma_energy_of_free_electrons_eV": 3.87, "least_unscreened_plasma_energy_over_polarisations_eV": 3.08, "polarisation_of_plasmon_and_onset": "along b", "lowest_plasmon_eV": 13.29, "interband_onset_eV": null, "reflectance_percent": {"450 nm": 48, "550 nm": 64, "633 nm": 65, "650 nm": 66}, "permittivity_at_633_nm": {"ε1": -11, "ε2": 17}, "dip_in_reflectance": {"wavelength_nm": 410, "reflectance_percent": 41}, "interband_ε2": {"0.5 eV": 73, "0.75 eV": 64, "1 eV": 38, "1.25 eV": 33, "1.5 eV": 30, "2 eV": 16, "3 eV": 8.4, "5 eV": 5.1}, "plasmonic_quality_−ε1/ε2_at_633_nm": 0.66, "colour_CIELAB": {"L*": 84, "a*": -4, "b*": 13, "C*": 14}, "sunlight_absorbed_by_an_opaque_piece_percent": 36, "daylight_through_a_10_nm_film_percent": 31, "width_of_hyperbolic_range_eV": 0.0, "absorption_of_a_small_sphere_in_water_um2_per_um3": {"400 to 700 nm": 24, "700 to 1350 nm": 4.5}, "mean_interband_ε2_from_800_to_2500_nm": 47}, "ground_state": {"method": "r²SCAN", "program": "dft", "energy_above_hull_meV_per_atom": 73, "magnetic_order": "none"}, "notes_on_the_results": {"notes": ["The free electrons' plasma energy is 3.87 eV (3.4 along a, 4.9 along b and 3.1 along c). The plasmon is given for light polarised along b, where the crystal conducts best. With the transitions between bands, the lowest plasmon lies at 13.29 eV, where that polarisation's ε₁ rises through zero and ε₂, with the free electrons' part, is 0.89.", "Up to 8 eV, the mean ε₂ of the transitions between bands has local peaks of 80 at 0.6 eV and 11 at 3.3 eV. For light polarised along b, the ε₂ of the transitions between bands is already over 1 at 0.3 eV, the lowest energy that is looked at, so no onset is given. A clear window, in which it stays under 1 just above the plasmon, is looked for only where the plasmon lies under 5 eV.", "At 633 nm, by axis, ε is −4.8 + 15i along a, −19 + 18i along b and −8.7 + 16i along c. Depending on the polarisation, it reflects 56% along a, 76% along b and 63% along c, a contrast of 19 points by the unrounded values.", "Between 0.5 and 5 eV, a small sphere of it in water absorbs with its most prominent peak at 2.84 eV, where its cross-section for each volume is 40 μm² per μm³ and ε is −4.1 + 5.0i for the polarisation that absorbs most. By 5 eV that cross-section has risen further, to 91. The sphere's plasmon needs ε₁ near −3.5 and a small ε₂.", "From 2.78 eV to 3.27 eV, ε₁ is negative for one polarisation and positive for another, and that is the widest of several such stretches. But to count as hyperbolic it has to be larger in size than ε₂ in both, and no such range is 0.05 eV wide. Within that stretch it comes nearest at 3.04 eV, where ε is 1.5 + 11i along a, −1.3 + 6.6i along b and −0.18 + 9.2i along c."]}, "run_times": {"this_property": ["r²SCAN single point with independent-particle optics (12 atoms, 300 k-points, 150-point k-mesh for the optics, 162 bands, k·p interpolation between the k-points): 3.6 min on 4 vCPUs (Intel Xeon)."]}}